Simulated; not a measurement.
{"formula": "Ti2Co12P7", "space_group": "P-6", "property": "Bader charges", "method": {"name": "r²SCAN, with Bader's analysis of the density", "program": "our DFT code", "known_error": "In our tests on over 100 crystals, our DFT code's and VASP's mean charges of an element differed by 0.01 e in the median, and by about 0.3 e at most, in perchlorates, where our DFT code's match a calculation with all the electrons."}, "notes": ["Sites are numbered by element in the order of the structure's list, and are given only where an element's atoms differ by 0.05 e or more.", "A Bader charge is not an oxidation state: in a salt it's usually smaller, and in an alloy it also counts how the atoms share the space.", "Our own script averages the atoms' charges, and gives any maximum of the density on a bond between two like atoms of a non-metal or metalloid to those atoms.", "Electrons between the atoms, as in an electride, count as an atom's unless the density has a maximum there.", "The remaining notes are on the crystal's structure and ground state.", "r²SCAN can give a metal moments that are too large, or that the real one lacks, and can choose the wrong order."], "values": {"mean_charges_e": {"Ti": 1.55, "Co": 0.11, "P": -0.64}, "charges_of_unlike_sites_e": {"Co1": 0.0, "Co2": 0.05, "Co3": 0.0, "Co4": 0.4, "P1": -0.44, "P2": -0.66, "P3": -0.69}, "mean_basin_volumes_Å3": {"Ti": 9.8, "Co": 10.0, "P": 13.3}}, "structure": {"cell": {"a": 8.781, "c": 3.477}, "sites": [["Ti", "1a", 0, 0, 0], ["Ti", "1d", "1/3", "2/3", 0.5], ["Co", "3j", 0.1038, 0.3978, 0], ["Co", "3j", 0.3902, 0.2145, 0], ["Co", "3k", 0.0526, 0.772, 0.5], ["Co", "3k", 0.5338, 0.1016, 0.5], ["P", "1e", "2/3", "1/3", 0], ["P", "3j", 0.0825, 0.6285, 0], ["P", "3k", 0.2537, 0.0428, 0.5]], "relaxed_in": "r²SCAN", "starting_structure": "a calculated one from the Materials Project"}, "ground_state": {"method": "r²SCAN", "program": "our DFT code", "energy_above_hull_meV_per_atom": 0, "magnetic_order": "ferromagnetic"}, "run_times": {"this_property": ["Our DFT code, r²SCAN single point with Bader charges (21 atoms, 504 k-points, spin-polarised): 2.1 min on 16 vCPUs (AMD EPYC)."]}}